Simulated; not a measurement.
{"formula": "LaY2As2", "space_group": "P4/mbm", "property": "plasma frequency and Fermi velocity", "method": {"name": "r²SCAN+rVV10", "program": "The DFT code and BoltzTraP2 26.3.1", "known_error": "In our tests on 28 metals, its plasma frequencies missed the measured ones by 13% in the median and were mostly too high, most of all in the magnets Fe and FeSn, at 1.7 and 2.6 times the measured."}, "notes": ["BoltzTraP2 interpolated the bands from 294 irreducible k-points. The sums over the Fermi surface are at 300 K, without spin–orbit coupling. The plasma frequency is Drude's, unscreened. All electrons are taken to have one mean free path λ, which isn't calculated. Correlations that make electrons heavier are left out.", "These are the figures of the magnetic order that is given, and can change much with that order."], "caution": "The crystal's structure or ground state is in some doubt; see the notes after the results.", "values": {"plasma_frequency_eV": 1.27, "rms_fermi_velocity_1e5_m_per_s": 2.11, "resistivity_times_mean_free_path_1e-16_ohm_m2": 71.1, "lowest_plasma_frequency_eV": 0.95, "highest_plasma_frequency_eV": 1.74, "resistivity_times_mean_free_path_along_best_axis_1e-16_ohm_m2": 40.1, "resistivity_times_mean_free_path_along_worst_axis_1e-16_ohm_m2": 116}, "structure": {"cell": {"a": 8.029, "c": 3.889}, "sites": [["La", "2a", 0, 0, 0], ["Y", "4h", 0.1526, 0.6526, 0.5], ["As", "4g", 0.3529, 0.8529, 0]], "relaxed_in": "r²SCAN+rVV10", "starting_structure": "a calculated one from the Alexandria database"}, "ground_state": {"method": "r²SCAN+rVV10", "program": "dft", "energy_above_hull_meV_per_atom": 120, "magnetic_order": "antiferromagnetic"}, "notes_on_the_results": {"notes": ["The plasma frequency is 0.95 eV in the ab plane and 1.74 along c, with a root mean square of 1.27. On their own k-mesh, these sums have 0.35 states per eV and atom at the Fermi level.", "The resistivity times λ is 116 × 10⁻¹⁶ Ω m² in the ab plane and 40.1 along c, with a harmonic mean of 71.1.", "The remaining notes are on the crystal's structure and ground state.", "Only some starts reach its moments, and DFT often gives such a metal moments that the real one lacks, so this one's may not be real."]}, "run_times": {"this_property": ["r²SCAN+rVV10 single point with band energies, 7 runs (20 atoms, 180 k-points, spin-polarised): from 42 s (bands at 54 k-points) to 1.9 min (bands at 320 k-points) on 16 vCPUs, summing to 8.8 min.", "BoltzTraP2, band interpolation and Boltzmann transport, 4 runs (20 atoms): from 3 s (16 bands, 24 irreducible k-points) to 4 s (18 bands, 294 irreducible k-points) on 4 vCPUs (Intel Xeon), summing to 14 s.", "Together these used 2.4 vCPU-hours."]}}